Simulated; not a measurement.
{"formula": "TlDyTe2", "space_group": "R-3m", "property": "large polarons", "method": {"name": "r²SCAN+rVV10, by Fröhlich's model and Feynman's solution of it, from the band masses, the Born charges and the vibrations at Γ, with the response to a field in r²SCAN", "program": "our DFT code", "known_error": "In our tests on six simple semiconductors and halides, the electrons' coupling lay within 20% of the value that follows from measurements in five (listed by Devreese, arXiv:cond-mat/0004497) and was half of it in CuCl (whose measured phonon we took from memory), and holes, edges of d or f bands and compounds of Pb, Bi or Po weren't tested; none of those tests used our PAW files with 4f in the core."}, "notes": ["Spin–orbit coupling is left out. Where an edge is made of the levels of Tl or Te, other than s levels, it can change that carrier's mass severalfold, and the other values change with the mass.", "With 4f held in the core, the band edges are those of the other electrons, and the real crystal may have a 4f level between them.", "Masses are in electron masses, at the polar phonons' energy from each band edge, and α is the Fröhlich coupling. The model leaves out short-range forces, which can trap a carrier whatever its α.", "Here k is in the reciprocal vectors of the cell that is given.", "The remaining notes are on the crystal's structure and ground state.", "Dy is calculated as trivalent, with its 4f electrons held in the core, so their moment and levels are left out. Its PAW file is pslibrary's, regenerated with an added f projector that was set by agreement with VASP.", "Without spin–orbit coupling, a narrow gap in r²SCAN+rVV10 of a compound of Sb, Te, Hg or Tl can be too wide as well as too narrow.", "With spin–orbit coupling a gap in r²SCAN+rVV10 is usually too narrow, so it needn't be nearer the real one than the gap without.", "The ground state's values with spin–orbit coupling are our DFT code's without it, plus the changes that VASP finds in r²SCAN, since our DFT code can't add it with our PAW files that hold 4f electrons in the core."], "caution": "Some of these results are doubtful; see the notes after them.", "values": {"electron_frohlich_coupling": 1.89, "electron_polaron_binding_meV": 30, "electron_polaron_mass_m_e": null, "hole_frohlich_coupling": 0.831, "hole_polaron_binding_meV": 13, "hole_polaron_mass_m_e": 0.24, "mean_longitudinal_polar_phonon_meV": 16}, "structure": {"cell": {"a": 4.399, "c": 24.271}, "sites": [["Tl", "3a", 0, 0, 0], ["Dy", "3b", 0, 0, 0.5], ["Te", "6c", 0, 0, 0.2384]], "relaxed_in": "r²SCAN+rVV10", "starting_structure": "a calculated one from the Materials Project"}, "ground_state": {"method": "r²SCAN+rVV10", "program": "our DFT code", "energy_above_hull_meV_per_atom": 0, "magnetic_order_without_4f_moments": "none"}, "notes_on_the_results": {"notes": ["ε∞ is 9.03 and ε₀ is 20.4, and 1/ε∞ − 1/ε₀, as a mean over directions, is 0.0617. The longitudinal polar modes that screen most lie between 9 and 20 meV.", "Electrons, at the zone-boundary point k = (0, 0.5, 1): the conductivity mass is 0.53, and α uses ⟨√m⟩² = 1.0. Summed over the polar modes, α is 1.89, and with a mean phonon of 15 meV the length √(ħ/2mω) is 15.4 Å. The polaron is bound by 30.0 meV, and its mass is 0.99. With the band's anisotropy, the coupling adds to the polaron's mass, to first order, as α = 3.12 would in a round band. By direction and band, the masses run from about 0.21 to 8.6 or more, so one mass stands for them only roughly. The conductivity mass and the polaron's mass are unsure, since they depend on how the band is interpolated and averaged between the calculated directions. So the polaron's mass counts as no value.", "Holes, at the zone-boundary point k = (0, 0, 1.5): the conductivity mass is 0.20, and α uses ⟨√m⟩² = 0.21. Summed over the polar modes, α is 0.83, and with a mean phonon of 16 meV the length √(ħ/2mω) is 34.3 Å. The polaron is bound by 13.3 meV, and its mass is 0.24.", "Each band within 0.12 eV of an edge is calculated out to 0.4 Å⁻¹ from it, and interpolated smoothly between the calculated directions. The conductivity mass is from the carriers' mean squared speed in those bands, by Boltzmann's weights. Their kT is set to two fifths of the phonons' energy, so that a parabolic band's current would be carried at that energy.", "For the coupling and the range of masses, a band is taken as a parabola in each direction, which understates α and the polaron's mass where it flattens further out. Where it doesn't reach the phonons' energy, the parabola is fitted where it comes nearest to that, and is rough. In the coupling, a split-off band counts by its Boltzmann factor at 300 K, or is left out if it's over 0.04 eV away and flat in some direction. A polaron's mass is the conductivity mass times the factor that Feynman's whole solution gives for the ellipsoid that best fits its band.", "With so narrow a calculated gap, ε∞ and a light band's mass can be far off, and the polarons' values with them.", "The remaining notes are on the crystal's structure and ground state.", "The ground state's band edges weren't searched for again with spin–orbit coupling, so its gap with that may be too wide."]}, "run_times": {"this_property": ["Our DFT code, r²SCAN+rVV10 finite-difference Γ-point phonons with their ground state (4 atoms, 108 k-points): 51 s on 16 vCPUs (AMD EPYC).", "Our DFT code, r²SCAN DFPT permittivity and Born charges with their ground state (4 atoms, 108 k-points, 864-point k-mesh for the field's response in a reduced basis, 1,176-point k-mesh for the sum of the electric susceptibility): 4.0 min on 4 vCPUs (AMD EPYC).", "Our DFT code, r²SCAN+rVV10 single point with band energies, 2 runs (4 atoms, 196 k-points): 10 s (bands at 56 k-points) and 12 s (bands at 98 k-points) on 4 vCPUs (AMD EPYC).", "Together these used 31 vCPU-minutes."]}}